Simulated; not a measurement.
{"formula": "Pb3ZrTi2O9", "space_group": "Pmm2", "property": "point defect", "of": {"defect": "O vacancy", "site": ["O", "1d", 0.5, 0.5, 0.1114]}, "method": {"name": "DD-RSH-CAM supercell at one k-point, with the atoms held where r²SCAN left them after a search in PBEsol, and corrected for its size", "program": "Our DFT code for the hybrid's energies, with VASP 6.6.1 for the search and the defect's orbitals, our DFT code for the band gap and the permittivities, and pydefect 0.10.1 for the correction", "known_error": "Seven anion vacancies' levels were 0.2 eV from measured ones on average. Those checks against measurement, and any on this hybrid's levels in the notes, took its energies from VASP, and weren't repeated with our DFT code's, which are used here."}, "notes": ["The remaining notes are on the crystal's structure and ground state.", "The gap in r²SCAN is typically 20 to 30% too narrow, by our tests."], "caution": "Some of these results are doubtful; see the notes after them.", "structure": {"cell": {"a": 3.965, "b": 11.792, "c": 4.367}, "sites": [["Pb", "1a", 0, 0, 0], ["Pb", "2g", 0, 0.3251, 0.0011], ["Zr", "1d", 0.5, 0.5, 0.5586], ["Ti", "2h", 0.5, 0.1622, 0.5511], ["O", "1b", 0, 0.5, 0.6613], ["O", "1c", 0.5, 0, 0.6529], ["O", "1d", 0.5, 0.5, 0.1114], ["O", "2g", 0, 0.1625, 0.6438], ["O", "2h", 0.5, 0.163, 0.1517], ["O", "2h", 0.5, 0.3231, 0.6486]], "relaxed_in": "r²SCAN", "starting_structure": "a calculated one from the Materials Project"}, "values": {"host_band_gap_eV": 3.95, "stable_charges": [2, 1, 0], "further_charges_may_be_stable": true, "transition_levels": [{"charges": "+2/+1", "above_valence_band_eV": 3.11, "below_conduction_band_eV": 0.84}, {"charges": "+1/0", "above_valence_band_eV": null, "below_conduction_band_eV": null}]}, "ground_state": {"method": "r²SCAN", "program": "our DFT code", "energy_above_hull_meV_per_atom": 23, "magnetic_order": "none"}, "notes_on_the_results": {"notes": ["Charges from +2 to 0 were calculated, in a supercell of 90 atoms whose images lie 9.6 Å apart. There, at one mean-value k-point, away from Γ, VASP relaxed seven defect structures with PBEsol, and then, with r²SCAN, the best at each charge that the defect held. A relaxation stops, often at its first step in the second functional, once it is predicted to gain under 4 meV more in the first or 8 meV in the second, and that gain is counted. One that runs out of steps may have up to 50 meV left. The size correction (after Kumagai and Oba) uses a static permittivity of 18 to 131 by axis. Of three sites it is on the one that is lowest at a charge of +2, by 0.82 and 1.05 eV in PBEsol. Its other charges were started only there, and on another site its levels may differ. Of the six sites that O has, only three were calculated.", "VASP then ran DD-RSH-CAM on two of the defect's structures and on the perfect cell, with the atoms held. Those are the states that were stable in r²SCAN or might become so, and the hybrid hasn't tested any other charge. The valence-band top is the perfect cell's highest level, moved by r²SCAN's step from its k-point to the true top, and the gap of 3.9 eV is DD-RSH-CAM's by our DFT code. These values leave out spin–orbit coupling, which narrows the ground state's gap by 0.02 eV. DD-RSH-CAM's share of exact exchange falls from 100% at short range to 17% at long range, which is the inverse of the crystal's electronic permittivity, and is half way between at 0.3 Å. Where a band edge is made of d levels whose shell isn't full, DD-RSH-CAM's gap can be far too wide: by 1 to 3 eV in the monoxides from MnO to NiO (Liu et al., 2020, J. Phys.: Condens. Matter 32, 015502). In our tests it is 0.7 eV too wide in TiO₂, whose shell is empty, and in LiCoO₂, whose cobalt has no moment, it is 6.5 eV where HSE06 gives 4.2. Our DFT code then ran each of VASP's DD-RSH-CAM supercells again, with its own PAW files, starting from VASP's spins, and sought no other spin. The hybrid's energies and forces, the potentials for its size corrections and the perfect cell's levels are all our DFT code's. VASP's runs give only the shapes and heights of the defect's orbitals, which decide whether a state counts, and the atoms' shares of the spin.", "As the Fermi level rises through the gap, the defect's charge goes from +2 to +1, then 0. (+2/+1) lies 3.11 eV above the valence-band top and 0.84 eV below the conduction-band bottom. (+1/0) isn't settled: at a charge of 0, a further electron may well be held like the one before it, but this method can't show by how much. It isn't known whether the defect can turn negative.", "Counting from the valence-band top, the study from r²SCAN's energies, in HSE06's gap of 3.4 eV, has (+2/+1) at 3.08 eV; (+1/0) not settled. That puts (+2/+1) 0.31 eV below HSE06's conduction-band bottom. That study's energy at a charge of +1 isn't plain r²SCAN's, whose self-interaction tends to spread a carrier. The trapped electron's energy is taken from its orbital, as calculated in the same structure without that carrier. Not all of that study's levels are settled.", "At a charge of +2, its nearest Zr (at first 1.95 Å away) moves about 0.55 Å outwards. At a charge of +1, with one unpaired electron and 89% of the atoms' spin on one Ti, its nearest Zr (at first 1.95 Å away) moves about 0.6 Å outwards.", "At a charge of +1, DD-RSH-CAM leaves a force of 1.7 eV/Å, net of any in the perfect cell, on an atom, so that state might gain up to some tenths of an eV by relaxing. With self-interaction taken out, the study in r²SCAN traps an electron 0.31 eV from the conduction-band bottom, at a charge of +1. Methods can differ by half an eV or more on such a carrier, even on one structure.", "Another form of this crystal is 2 meV per atom lower, so this one may be unstable to a distortion that this supercell can't hold."]}, "run_times": {"this_property": ["Our DFT code, r²SCAN DFPT permittivity and Born charges with their ground state (15 atoms, 72 k-points, further k-points of its own for the field's response): 16 s on 16 vCPUs (AMD EPYC).", "Our DFT code, RPA@r²SCAN dielectric matrix at one q-point with its ground state (15 atoms, 4 k-points, 852 empty bands, 150 eV screening cutoff): 36 s on 16 vCPUs (AMD EPYC).", "Our DFT code, DD-RSH-CAM single point (15 atoms, 50 k-points): 77 s on 16 vCPUs (AMD EPYC).", "Our DFT code, DD-RSH-CAM's screened stand-in single point with band energies (15 atoms, 50 k-points, bands at 5 k-points): 3.1 min on 16 vCPUs (AMD EPYC).", "Our DFT code, r²SCAN single point (15 atoms, 50 k-points): 11 s on 4 vCPUs (AMD EPYC).", "Our DFT code, HSE06 single point with band energies (15 atoms, 50 k-points, bands at 5 k-points): 1.9 min on 16 vCPUs (AMD EPYC).", "Our DFT code, r²SCAN single point with band energies (15 atoms, 96 k-points, bands at 4 k-points): 15 s on 4 vCPUs (AMD EPYC).", "Our DFT code, r²SCAN DFPT Γ-point phonons, permittivity and Born charges with their ground state (15 atoms, 72 k-points, further k-points of its own for the field's response): 53 s on 16 vCPUs (AMD EPYC).", "Our DFT code, r²SCAN DFPT Γ-point phonons with their ground state (15 atoms, 288 k-points): 2.2 min on 16 vCPUs (AMD EPYC).", "pydefect, finite-size charge corrections, 15 runs: 2 to 8 s each on 4 vCPUs, summing to 61 s.", "Our DFT code, DD-RSH-CAM single point of a supercell, 3 runs (1 k-point): from 13 min (89 atoms) to 63 min (89 atoms, spin-polarised) on 4 vCPUs (Intel Xeon), summing to 93 min.", "Its runs, timed or not, include those on the perfect crystal, and the semilocal search for the defect's structures."]}}